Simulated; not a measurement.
{"formula": "Ta2V3W", "space_group": "R-3m", "property": "relaxed structure and formation energy", "method": {"name": "r²SCAN", "program": "dft", "known_error": "On alloys and other crystals with few anions or none in our tests, it missed measured formation enthalpies by 0.05 eV per atom and volumes by 1.5% on average. Its competing phases and elements may have used any of our builds. Put on one zero, their energies agreed within 0.13 meV per atom in nine of ten, but about one magnetic run in fifty ended in another state."}, "notes": ["A learned potential took the relaxation's first steps, and DFT finished it. No distortion of lower symmetry was looked for, except any that an order of spins or orbitals brings, so the crystal may be unstable against one.", "The values with spin–orbit coupling rest on a further run, with no atom moved. All the others leave it out.", "The hull is built from a list of measured and predicted phases of these elements, in the same method. Most of those were relaxed by a learned potential and then loosely by DFT, which in a few left the potential's cell as it was.", "In our tests the cohesive energies of 22 transition metals missed by 0.4 eV per atom on average, and a compound carries its elements' errors in proportion.", "The states at the Fermi level are averaged over about 0.1 eV.", "The formation energy is relative to bcc Ta, bcc V and bcc W.", "Our list of phases has no other structure of this formula, so none was compared."], "values": {"formation_energy_eV_per_atom": -0.171, "energy_above_hull_meV_per_atom": 0, "cohesive_energy_eV_per_atom": 6.49, "band_gap_eV": 0.0, "states_at_fermi_level_per_eV_per_atom": 0.3, "unenhanced_sommerfeld_coefficient_mJ_per_K2_per_mol_of_atoms": 0.71, "density_g_per_cm3": 12.48, "volume_Å3_per_atom": 15.49, "magnetic_order": "none", "formation_energy_with_spin_orbit_eV_per_atom": -0.171, "band_gap_with_spin_orbit_eV": 0.0, "states_at_fermi_level_with_spin_orbit_per_eV_per_atom": 0.31, "dimensions_of_bonding": 3, "is_polar": false, "nearest_neighbours_Å": {"V–V": 2.54, "V–W": 2.55, "Ta–W": 2.98}, "neighbours": {"Ta": "3 W at 2.98 Å, 9 V (6 at 2.98 and 3 at 2.99 Å) and 4 Ta at 3.11 Å", "V": "4 V at 2.54 Å, 2 W at 2.55 Å and 6 Ta (4 at 2.98 and 2 at 2.99 Å) [icosahedron]", "W": "6 V at 2.55 Å and 6 Ta at 2.98 Å [icosahedron]"}, "lowest_mixture_of_other_formulas": [{"formula": "TaV2", "space_group": "P6_3/mmc", "share_of_atoms": 0.5, "formation_energy_eV_per_atom": -0.136, "structure_is_by_analogy": true}, {"formula": "TaVW", "space_group": "Imma", "share_of_atoms": 0.5, "formation_energy_eV_per_atom": -0.142, "structure_is_from": "Alexandria"}], "energy_above_that_mixture_meV_per_atom": -32}, "structure": {"cell": {"a": 5.074, "c": 12.502}, "sites": [["Ta", "6c", 0, 0, 0.3754], ["V", "9d", 0.5, 0, 0.5], ["W", "3a", 0, 0, 0]], "relaxed_in": "r²SCAN", "before_relaxation": {"source": "a calculated one from the Alexandria database", "space_group": "R-3m", "cell": {"a": 5.093, "c": 12.608}, "sites": [["Ta", "6c", 0, 0, 0.3755], ["V", "9d", 0.5, 0, 0.5], ["W", "3a", 0, 0, 0]]}}, "notes_on_the_results": {"notes": ["The TaV₂ in the mixture lies 15 meV per atom below a measured form, which is in space group Fd-3m (COD 1527465).", "The relaxed crystal is itself among the listed phases, one from Alexandria.", "No lower state came from starting with parallel or opposed spins."]}, "run_times": {"relaxation_and_ground_state": ["The learned potential PET-OMat, first guess at the structure, which DFT may not use (6 atoms): 16 s on 4 vCPUs (AMD EPYC).", "r²SCAN single point, 10 runs: from 5 s (6 atoms, 98 k-points, spin-polarised) to 17 s (12 atoms, 196 k-points, spin-polarised, light settings) on 4 vCPUs (AMD EPYC), summing to 88 s.", "r²SCAN single point, 3 runs (12 atoms, spin-polarised, light settings): from 11 s (196 k-points) to 17 s (256 k-points) on 16 vCPUs (AMD EPYC), summing to 43 s.", "r²SCAN relaxation (6 atoms, 432 k-points, 5 steps): 11 s on 4 vCPUs (AMD EPYC).", "r²SCAN single point with band energies (6 atoms, 8×8×8 k-mesh, bands at 247 k-points): 9 s on 4 vCPUs (AMD EPYC).", "r²SCAN single point with density of states (6 atoms, 6×6×6 k-mesh, 12×12×12 k-mesh for the density of states): 9 s on 4 vCPUs (AMD EPYC).", "r²SCAN+SOC single point with density of states (6 atoms, 6×6×6 k-mesh, 12×12×12 k-mesh for the density of states): 15 s on 16 vCPUs (AMD EPYC).", "Together these used 24 vCPU-minutes."]}}